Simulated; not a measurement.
{"material": "amorphous Ge₃₄As₃₃Se₃₃", "family": "selector and phase-change alloys", "design": {"base": "Ge", "second": "Se", "second_percent": 33, "third": "As", "third_percent": 33, "fourth": null, "fourth_percent": 0}, "nominal_atomic_percent": {"As": 33.0, "Ge": 34.0, "Se": 33.0}, "method": "One cell of this glass, which learned potentials quenched from the melt and DFT then relaxed. One cell's values scatter about the glass's. The melts were cooled under a load, which was chosen to bring six trial glasses near their measured densities. So fast a quench leaves more disorder than a real glass has, and the composition may really crystallise or unmix. VASP then calculated the cells in r²SCAN+rVV10 at one k-point, without spin. A cell counts as relaxed if no force is over 0.15 eV/Å. A learned potential proposes how the ions follow a strain or a field, and directions in which it slides are pinned. That can leave one cell's modulus a fifth too high. The moduli are Voigt's averages, an upper bound. Neighbours are counted within 0.4 Å of the sum of their covalent radii but not across four-membered rings, and their means are over the atoms. The mean bond length averages each kind of bond's median. The formation energy is from the elements' crystals and molecules, whose runs had their own cutoff and k-meshes, with no correction. The electrons' responses are plain r²SCAN's. The spectrum is of independent electrons on a finer mesh, with the empty bands raised by HSE06's shift. Tauc's line is fitted where α is 100,000 to 400,000 per cm. The index is at 1550 nm, from that spectrum alone. The index leaves out the defects' absorption, below the Tauc gap or under 0.25 eV in r²SCAN. A nearly gapless cell's index can be a fifth from the others'.", "check_against_measurements": {"summary": "Against measurements on chalcogenide films and glasses, this method's mean error, and its root-mean-square error in a change, were: density 3% low and 4% (32 cases, and 1 with no value); Young's modulus 14% low and 20% (32 cases); index 7% high and 11% (18 cases); dielectric constant κ 4% high and 24% (8 cases, and 2 with no value); Tauc gap 22% low and 29% (27 cases). Over amorphous materials of all sorts, they were 1% high and 2% for 50 bond lengths, and 1% high and 13% for 53 coordination numbers. Between like materials the Tauc gap did no better than predicting no change. There were too few cases to judge dielectric constant κ. No formation energy or thermal conductivity was compared.", "properties": {"density": {"bar": "met", "least_change_taken_as_resolved": "10%"}, "Young's modulus": {"bar": "missed, with an error in a change of 20%, against a bar of 13% and 44% for predicting no change", "least_change_taken_as_resolved": "22%"}, "refractive index": {"bar": "missed, with an error in a change of 11%, against a bar of 3.5% and 22% for predicting no change", "least_change_taken_as_resolved": "13%"}, "mean bond length": {"bar": "missed, with an error in a change of 2.7% among films, against a bar of 2% and 22% for predicting no change", "least_change_taken_as_resolved": "4%"}, "mean coordination number": {"bar": "missed, with an error in a change of 13% (15% among films), against a bar of 10% and 69% for predicting no change", "least_change_taken_as_resolved": "17%"}}, "failed": {"Tauc gap, between like materials": "an error in a change of 29%, against a bar of 9% and 24% for predicting no change"}}, "atoms_in_the_cell": {"As": 32, "Ge": 33, "Se": 32}, "density_g_per_cm3": 4.684, "youngs_modulus_gpa": 31.062, "mean_coordination": 3.031, "mean_bond_length_angstrom": 2.45, "formation_energy_ev_per_atom": -0.038, "bulk_modulus_gpa": 22.113, "shear_modulus_gpa": 12.269, "failures": [], "structure_from_the_learned_potential": {"cubic_cell_side_angstrom": 13.727, "positions_angstrom": {"As": [[0.174, 11.715, 7.517], [10.748, 1.254, 3.884], [3.034, 0.006, 8.919], [4.496, 7.237, 10.237], [1.476, 10.588, 10.794], [11.053, 12.775, 4.977], [3.956, 3.862, 4.603], [10.55, 9.242, 8.392], [12.896, 9.351, 13.645], [11.171, 6.897, 11.57], [11.004, 4.2, 6.334], [12.943, 11.781, 13.355], [12.124, 6.61, 2.545], [11.018, 11.32, 2.914], [1.359, 6.117, 4.92], [13.513, 12.751, 5.305], [9.163, 2.638, 13.394], [11.384, 0.313, 11.661], [11.228, 4.286, 2.626], [11.887, 9.223, 11.38], [11.172, 4.305, 0.179], [8.88, 7.224, 1.776], [6.061, 0.709, 11.297], [1.613, 4.986, 7.87], [10.005, 2.351, 11.072], [2.58, 1.245, 6.934], [13.085, 12.37, 2.012], [13.215, 9.141, 4.721], [1.405, 3.76, 1.414], [12.629, 6.754, 5.0], [1.323, 10.496, 13.24], [1.866, 8.547, 5.242]], "Ge": [[12.716, 9.57, 7.127], [13.036, 2.776, 0.526], [2.562, 5.666, 10.014], [2.942, 2.633, 13.369], [0.181, 1.17, 6.456], [10.451, 6.845, 9.229], [6.599, 10.298, 12.552], [0.817, 6.007, 2.46], [3.389, 3.602, 7.045], [4.414, 1.813, 9.832], [5.046, 12.221, 7.959], [9.168, 5.522, 5.295], [9.025, 7.703, 12.373], [3.052, 8.586, 3.065], [9.489, 12.042, 8.051], [8.281, 0.727, 10.246], [9.278, 12.677, 1.68], [13.499, 1.592, 12.147], [8.679, 8.821, 6.874], [12.488, 1.452, 8.522], [7.202, 6.92, 7.685], [4.436, 10.46, 1.886], [6.49, 2.596, 12.802], [0.286, 8.524, 10.442], [6.56, 8.091, 2.166], [3.621, 9.631, 10.177], [3.594, 3.715, 11.205], [10.319, 0.499, 0.142], [3.843, 0.38, 4.986], [12.078, 0.892, 1.782], [1.975, 2.686, 3.563], [10.513, 1.722, 6.907], [7.112, 11.699, 0.906]], "Se": [[5.477, 2.043, 4.537], [4.938, 2.217, 0.901], [6.952, 5.295, 5.973], [9.445, 9.235, 0.441], [8.366, 0.826, 7.817], [8.28, 5.83, 9.489], [2.097, 7.521, 1.157], [5.443, 3.171, 8.166], [4.906, 12.707, 1.111], [9.557, 7.887, 4.818], [4.866, 7.097, 7.915], [2.388, 0.42, 3.105], [7.976, 5.977, 13.638], [11.818, 5.112, 8.373], [8.824, 12.171, 10.512], [3.633, 10.249, 7.91], [6.709, 10.381, 2.973], [4.975, 7.27, 3.743], [4.885, 11.35, 11.301], [4.611, 12.017, 5.404], [0.898, 6.475, 11.54], [12.479, 12.828, 9.123], [7.619, 10.869, 6.684], [5.203, 8.671, 0.161], [5.681, 4.651, 11.863], [8.854, 4.534, 3.154], [7.596, 8.886, 10.907], [0.442, 7.96, 8.138], [0.181, 2.724, 10.086], [1.843, 0.536, 12.9], [13.685, 2.943, 4.839], [8.511, 0.66, 3.155]]}}, "structure_relaxed_by_dft": {"cubic_cell_side_angstrom": 13.743, "positions_angstrom": {"As": [[0.18, 11.714, 7.496], [10.706, 1.313, 3.818], [2.94, 0.086, 8.792], [4.593, 7.288, 10.345], [1.52, 10.625, 10.891], [11.028, 12.849, 4.905], [3.97, 3.931, 4.384], [10.498, 9.328, 8.515], [12.937, 9.429, 0.036], [11.198, 6.905, 11.616], [10.864, 4.074, 6.377], [13.017, 11.832, 13.331], [11.804, 6.447, 1.632], [11.072, 11.409, 2.832], [1.904, 6.397, 5.613], [13.518, 12.744, 5.27], [8.823, 2.554, 13.259], [11.304, 0.393, 11.575], [11.158, 4.287, 2.674], [11.918, 9.24, 11.533], [11.323, 4.477, 0.251], [9.155, 7.113, 1.827], [5.974, 0.602, 11.009], [1.685, 5.059, 7.79], [9.825, 2.361, 10.964], [2.518, 1.319, 6.792], [13.083, 12.564, 1.958], [13.306, 9.039, 4.886], [1.58, 3.905, 1.155], [13.246, 6.588, 5.049], [1.378, 10.551, 13.345], [1.925, 8.925, 5.748]], "Ge": [[12.64, 9.583, 7.235], [13.21, 2.886, 0.46], [2.676, 5.733, 10.06], [2.878, 2.474, 13.302], [0.129, 1.238, 6.298], [10.502, 6.9, 9.257], [6.42, 10.044, 12.871], [0.34, 5.993, 2.777], [3.436, 3.617, 6.835], [4.345, 1.887, 9.691], [5.065, 12.466, 8.005], [9.197, 5.458, 5.237], [9.047, 7.704, 12.437], [3.055, 8.671, 3.564], [9.479, 11.99, 7.982], [8.206, 0.662, 10.031], [9.281, 12.67, 1.6], [13.433, 1.696, 12.035], [8.761, 8.784, 6.88], [12.511, 1.471, 8.435], [7.286, 6.921, 7.695], [4.511, 10.346, 2.242], [6.432, 2.348, 12.616], [0.322, 8.561, 10.639], [6.553, 7.766, 2.363], [3.684, 9.646, 10.284], [3.604, 3.689, 11.218], [10.184, 0.553, 0.017], [3.824, 0.435, 4.88], [11.993, 1.025, 1.643], [1.969, 2.77, 3.329], [10.443, 1.659, 6.904], [7.143, 11.491, 1.038]], "Se": [[5.471, 2.084, 4.373], [4.945, 2.009, 0.717], [6.968, 5.355, 5.941], [9.514, 9.217, 0.474], [8.251, 0.651, 7.607], [8.388, 5.798, 9.469], [1.897, 7.61, 1.789], [5.463, 3.08, 7.955], [4.942, 12.523, 1.333], [9.845, 7.77, 4.948], [4.949, 7.115, 8.016], [2.363, 0.452, 2.986], [8.132, 5.918, 13.719], [11.927, 5.526, 7.914], [8.768, 12.15, 10.411], [3.789, 10.352, 8.06], [6.825, 10.169, 3.085], [4.981, 7.473, 4.256], [4.849, 11.263, 11.625], [4.639, 12.119, 5.48], [1.021, 6.484, 11.637], [12.579, 12.878, 9.141], [7.666, 10.804, 6.587], [4.979, 8.524, 0.444], [5.805, 4.504, 11.767], [8.761, 4.542, 3.059], [7.519, 8.913, 11.101], [0.306, 7.974, 8.363], [0.043, 2.908, 9.999], [1.727, 0.463, 12.545], [13.701, 3.03, 4.674], [8.494, 0.634, 3.08]]}}, "run_times": ["melt and quench on a learned NEP in LAMMPS, and an anneal on PET-MAD-S 1.6, 6 runs (97 to 103 atoms): 1,779 to 1,918 s each on 4 vCPUs (AMD EPYC).", "r²SCAN+rVV10 relaxation in VASP, 6 runs (97 to 103 atoms): 449 to 1,033 s each on 16 vCPUs (AMD EPYC, Intel Xeon).", "r²SCAN response to a field in VASP, 3 runs (97 to 103 atoms): 2,469 to 2,919 s each on 16 vCPUs (AMD EPYC).", "r²SCAN+rVV10 force constants in VASP, 3 runs (97 to 103 atoms): 417 to 787 s each on 16 vCPUs (AMD EPYC, Intel Xeon).", "r²SCAN+rVV10 elastic constants in VASP, 6 runs (97 to 103 atoms): 646 to 1,261 s each on 16 vCPUs (AMD EPYC, Intel Xeon).", "HSE06 levels in VASP, 4 runs (97 to 103 atoms): 203 to 239 s each on 16 vCPUs (AMD EPYC).", "r²SCAN optical spectrum in VASP, 4 runs (97 to 103 atoms): 373 to 829 s each on 16 vCPUs (AMD EPYC, Intel Xeon).", "r²SCAN response to a field in VASP, with no result: 7,789 s on 16 vCPUs (AMD EPYC)."]}